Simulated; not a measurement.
{"formula": "RbNa2Bi", "space_group": "Pmmn", "property": "band gap", "method": {"name": "HSE06, without phonons or spin–orbit coupling, but for the values that name the coupling", "program": "dft", "known_error": "In our tests on 27 semiconductors to which it gave under 1 eV, HSE06 missed the measured gap by 0.2 eV on average."}, "notes": ["The change that spin–orbit coupling makes to the gap is from HSE06 made self-consistent with it.", "The gap with the coupling is the one to compare with measurement.", "In our tests on 16 gaps under 4 eV, HSE06 with the coupling was 0.2 eV narrower than measured on average, and it can be 1 eV narrower in an ionic crystal."], "caution": "Some of these results are doubtful; see the notes after them.", "values": {"band_gap_eV": 0.3, "gap_type": "direct", "valence_top_at": "Γ", "conduction_bottom_at": "Γ", "least_direct_gap_eV": 0.3, "band_gap_with_spin_orbit_eV": 0.05, "gap_type_with_spin_orbit": "indirect", "least_direct_gap_with_spin_orbit_eV": 0.12}, "structure": {"origin_choice": 2, "cell": {"a": 5.465, "b": 7.406, "c": 7.349}, "sites": [["Rb", "2a", 0.25, 0.25, 0.0915], ["Na", "4e", 0.25, 0.0297, 0.6184], ["Bi", "2b", 0.25, 0.75, 0.2844]], "relaxed_in": "r²SCAN+rVV10", "starting_structure": "a calculated one from the Alexandria database"}, "ground_state": {"method": "r²SCAN+rVV10", "program": "dft", "energy_above_hull_meV_per_atom": 15, "band_gap_eV": 0.27, "band_gap_with_spin_orbit_eV": 0.0, "magnetic_order": "none"}, "notes_on_the_results": {"notes": ["In so narrow a gap the coupling may have inverted the bands, which this calculation doesn't check.", "The remaining notes are on the crystal's structure and ground state.", "The crystal lies 15 meV per atom above another structure of this formula, one from the Materials Project in space group Fm-3m.", "Spin–orbit coupling takes the ground state's density of states at the Fermi level from 0.00 to 0.05 per eV per atom."]}, "run_times": {"this_property": ["HSE06 single point with band energies, 11 runs (8 atoms): from 8 s (3×3×3 k-mesh, bands at 7 k-points) to 20 s (36 k-points, bands at 7 k-points) on 16 vCPUs, summing to 2.2 min.", "HSE06+SOC single point with band energies, 5 runs (8 atoms, 36 k-points): from 1.7 min (bands at 12 k-points) to 2.3 min (bands at 1 k-point) on 16 vCPUs, summing to 9.7 min.", "Together these used 3.2 vCPU-hours."]}}